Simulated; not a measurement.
{"formula": "SnF4", "space_group": "I4_1/a", "property": "band gap under pressure", "method": {"name": "r²SCAN, from cells of slightly less and more volume with the shape and atoms relaxed, at 0 K", "program": "dft", "known_error": "In our tests of r²SCAN on nine mostly stiff crystals without moments, the gap's dE/d ln V was on average 1.0 eV from the measured one and its dE/dP 7 meV per GPa, though a soft crystal's error per GPa can be many times that."}, "notes": ["The slopes leave out spin–orbit coupling, which can change them.", "The remaining notes are on the crystal's structure and ground state.", "The gap of a halide in r²SCAN is typically 25 to 35% too narrow, by our tests."], "values": {"gap_slope_with_pressure_meV_per_GPa": 65.4, "gap_slope_with_log_volume_eV": -4.21, "least_direct_gap_slope_with_log_volume_eV": -4.96, "hydrostatic_bulk_modulus_GPa": 64.4}, "structure": {"origin_choice": 2, "cell": {"a": 4.906, "c": 9.774}, "sites": [["Sn", "4a", 0, 0.25, 0.125], ["F", "16f", 0.1718, 0.0465, 0.3019]], "relaxed_in": "r²SCAN", "starting_structure": "a calculated one from the Alexandria database"}, "ground_state": {"method": "r²SCAN", "program": "dft", "energy_above_hull_meV_per_atom": 21, "band_gap_eV": 4.37, "band_gap_with_spin_orbit_eV": 4.38, "magnetic_order": "none"}, "notes_on_the_results": {"notes": ["With 2% less and more volume (steps of 0.02 in ln V), and the shape and atoms relaxed, the pressure changes by +1.35 and −1.22 GPa, which is a bulk modulus of 64.4 GPa. Each 1% of volume changes a by 0.46% and c by 0.08%.", "The r²SCAN gap changes by +84 meV when squeezed and by −85 meV when stretched, so dE/d ln V is −4.21 eV and dE/dP is 65.4 meV per GPa.", "The least direct gap changes by +100 meV when squeezed and by −98 meV when stretched, so its dE/d ln V is −4.96 eV and its dE/dP is 77.0 meV per GPa.", "The remaining notes are on the crystal's structure and ground state.", "The crystal's relaxation began in space group C2/c with 10 atoms in the primitive cell, and ended within 0.03 Å of the higher symmetry of space group I4_1/a.", "The crystal lies 21 meV per atom above another structure of this formula, a measured one (COD 1528582) in space group I4/mmm."]}, "run_times": {"this_property": ["r²SCAN relaxation in a fixed cell, 7 runs (10 atoms, 320 k-points): from 8 s (2 steps) to 27 s (4 steps) on 16 vCPUs, summing to 1.8 min.", "r²SCAN single point with band energies, 3 runs (10 atoms, 75 k-points, bands at 64 k-points): 13 to 14 s each on 4 vCPUs (Intel Xeon), summing to 40 s.", "Together these used 32 vCPU-minutes."]}}